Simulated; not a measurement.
{"formula": "Y3Rh3In2Sn", "space_group": "Amm2", "property": "electric field gradients and quadrupole couplings", "method": {"name": "r²SCAN", "program": "dft", "known_error": "In our tests on 74 crystals, 83 quadrupole couplings of various elements lay typically 10% from the measured ones, and within 25% four times in five, though small ones can be far off."}, "notes": ["The gradients are for atoms at rest. Vzz is the tensor's principal value of largest size. A coupling is the size of eQVzz/h, for the isotope's tabulated quadrupole moment Q (Stone, IAEA, INDC(NDS)-0833, 2021). A site's number counts its element's sites in the structure's order.", "Spin–orbit coupling is left out, which can move the gradients at and beside In and Sn. In our tests it moved some heavy elements' by next to nothing, and Bi's in Bi₂Se₃ by over half."], "structure": {"cell": {"a": 3.895, "b": 13, "c": 7.497}, "sites": [["Y", "2a", 0, 0, 0], ["Y", "4d", 0, 0.2029, 0.3863], ["Rh", "2a", 0, 0, 0.5854], ["Rh", "4e", 0.5, 0.1644, 0.0948], ["In", "4e", 0.5, 0.1287, 0.7203], ["Sn", "2b", 0.5, 0, 0.3362]], "relaxed_in": "r²SCAN", "starting_structure": "a calculated one from the Open Quantum Materials Database"}, "values": {"sites": {"Y1": {"Vzz_1e21_V_per_m2": -1.85, "asymmetry": 0.66}, "Y2": {"Vzz_1e21_V_per_m2": -2.23, "asymmetry": 0.23}, "Rh1": {"Vzz_1e21_V_per_m2": 5.43, "asymmetry": 0.21}, "Rh2": {"Vzz_1e21_V_per_m2": 12.5, "asymmetry": 0.39}, "In": {"Vzz_1e21_V_per_m2": -2.19, "asymmetry": 0.4, "Vzz_axis": "at 45° to its shortest bond (to Rh)", "isotope": "115In", "quadrupole_coupling_size_MHz": 41.0, "highest_NQR_line_MHz": 6.74}, "Sn": {"Vzz_1e21_V_per_m2": -2.0, "asymmetry": 0.67}}}, "ground_state": {"method": "r²SCAN", "program": "dft", "energy_above_hull_meV_per_atom": 7, "magnetic_order": "none"}, "notes_on_the_results": {"notes": ["By Löwdin's projections, In's p orbital along the axis of Vzz holds 0.75 electrons, and the two across it 0.77 each on average. These counts move charge from anions to cations, so they compare only between sites with like neighbours, and to about 0.03 electron. In our tests an imbalance of under 0.2 electron followed the gradient poorly.", "At Y1, Y2, Rh1, Rh2 and Sn, a coarser mesh of k-points may change the gradient by up to a quarter, or by 0.04 × 10²¹ V/m² where it is small."]}, "run_times": {"this_property": ["r²SCAN single point with electric field gradients, 2 runs (9 atoms): 22 s (1,040 k-points) and 41 s (2,112 k-points) on 16 vCPUs (AMD EPYC).", "r²SCAN single point (9 atoms, 480 k-points): 47 s on 4 vCPUs (AMD EPYC).", "Together these used 20 vCPU-minutes."]}}